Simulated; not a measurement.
{"formula": "ZnTiO3", "space_group": "R-3", "property": "surface energy and band edges", "of": {"face": "(1 0 -1 7)", "termination": "O, with Zn at 0.41 Å, O at 0.50 Å and Ti2O2 at 1.26 Å beneath it as cut"}, "method": {"name": "r²SCAN on a slab, with HSE06 for the band edges that are marked so", "program": "dft", "known_error": "In our tests on ten faces, ionisation energies were on average 0.4 eV off in HSE06 and 0.8 in r²SCAN, and up to 1.1 and 1.7 too low (MgO), and seven faces' affinities 0.3 and 0.4 eV off on average, and up to 0.9 and 1.2; the surface energy is untested."}, "notes": ["The cut isn't flat, but goes round some atoms.", "The cut breaks 21.0 Zn–O (2.02 to 2.23 Å) and 3.5 Ti–O (2.09 Å) bonds per nm², for the two new faces together.", "The slab is bare and stoichiometric. A learned potential (PET-OMat) chose its cut and starting positions, from which r²SCAN relaxed it, with its middle held. A reconstruction may have been missed.", "The remaining notes are on the crystal's structure and ground state.", "In a wide-gap oxide of Ti, V, Nb, Ta, Mo or W, the gap in r²SCAN is typically 0 to 15% below the measured edge of absorption, by our tests."], "caution": "The crystal's structure or ground state is in some doubt; see the notes after the results.", "structure": {"cell": {"a": 5.071, "c": 13.872}, "sites": [["Zn", "6c", 0, 0, 0.1393], ["Ti", "6c", 0, 0, 0.3541], ["O", "18f", 0.0164, 0.3702, 0.9209]], "relaxed_in": "r²SCAN", "starting_structure": "a calculated one from the Materials Project", "slab": {"atoms": 90, "thickness_A": 16.3, "surface_cell": {"a": 5.07, "b": 11.53, "gamma": 102.7}}}, "values": {"surface_energy_J_per_m2": 0.85, "ionisation_energy_eV": 7.33, "electron_affinity_eV": 3.85, "ionisation_energy_hse06_eV": 8.13, "electron_affinity_hse06_eV": 3.36, "gap_at_face_eV": 3.48, "tensile_surface_stress_averaged_over_directions_N_per_m": 0.9, "outer_atoms_move_out_from_slab_middle_A": {"O": -0.11}}, "ground_state": {"method": "r²SCAN", "program": "dft", "energy_above_hull_meV_per_atom": 9, "magnetic_order": "none"}, "notes_on_the_results": {"notes": ["The remaining notes are on the crystal's structure and ground state.", "Only estimates put some other structures of this formula higher, so one may still be lower. They rest partly on a stored DFT result in the DFT code's r²SCAN, and partly on structures that a learned potential relaxed, and DFT didn't."]}, "run_times": {"this_property": ["The learned potential PET-OMat, screening and relaxations of candidate slabs, 3 runs (at most 128 atoms): from 51 s (1 face) to 5.0 min (14 faces) on 16 vCPUs, summing to 7.8 min.", "r²SCAN relaxation in a fixed cell, 6 runs (cell with vacuum): from 29 s (50 atoms, 16 k-points, 4 steps) to 6.4 min (60 atoms, 8 k-points, 6 steps) on 16 vCPUs, summing to 16 min.", "r²SCAN single point, 6 runs: from 9 s (10 atoms, 108 k-points) to 46 s (40 atoms, 6 k-points, cell with vacuum) on 4 vCPUs (Intel Xeon), summing to 2.4 min.", "r²SCAN single point, 6 runs (cell with vacuum): from 14 s (60 atoms, 6 k-points) to 56 s (90 atoms, 8 k-points) on 16 vCPUs, summing to 3.4 min.", "r²SCAN single point with band energies, 3 runs (cell with vacuum): from 23 s (50 atoms, 16 k-points, bands at 14 k-points) to 7.0 min (90 atoms, 8 k-points, bands at 22 k-points) on 16 vCPUs (AMD EPYC), summing to 8.2 min.", "r²SCAN single point with band energies (10 atoms, 4×4×4 k-mesh, bands at 1 k-point): 6 s on 4 vCPUs (Intel Xeon).", "HSE06 single point with band energies (10 atoms, 4×4×4 k-mesh, bands at 4 k-points): 30 s on 16 vCPUs (AMD EPYC).", "HSE06 single point, 3 runs (cell with vacuum): from 36 s (30 atoms, 9 k-points) to 18 min (60 atoms, 6 k-points) on 16 vCPUs (AMD EPYC), summing to 22 min.", "Together these used 16 vCPU-hours.", "These runs were for 3 cuts of its faces together."]}}